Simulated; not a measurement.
{"formula": "TaCoRuIn", "space_group": "F-43m", "property": "orbital make-up of the electronic states", "method": {"name": "r²SCAN, with Löwdin's projections of the states", "program": "our DFT code", "known_error": "In our tests on 61 crystals, our DFT code and VASP agreed within 0.05 eV on a centre and 1 point on a share nine times in ten, but another choice of orbitals often changes a share by 10 to 60% of itself, and typically moves a centre by 0.1 eV, or by 0.3 for an early metal's d and 0.7 for a metal's p."}, "notes": ["Our DFT code projects the states on free atoms' orbitals, made orthogonal by Löwdin's method, and our own script averages over energy, so counts and shares are approximate.", "A shell's centre is the mean energy of the middle 80% of its filled states, over all its element's atoms, and its marks are the means around their 10% and 90% points. Its count includes its share of the bonds, so a formally empty shell has one too.", "Energies are from the Fermi level, and states are counted down to −12 eV, or −17 for Ta 5d, In 5s and In 5p. A shell may have gaps between its marks, so its centre is a mean and needn't be a level. Weight in a distant band can pull a mark far out, and the centre too.", "Densities of states are of both spins, and are converged to about 5%, except beside narrow peaks and in dips. Those at the Fermi level are averaged over about 0.1 eV, so beside a steep edge they take in its tail.", "The rest of the states lies in shells that aren't named, such as most elements' outer s, or in no orbital, as between the atoms. Most metals' empty p shells aren't projected on, so their neighbours' counts and shares take in part of that weight.", "These states are calculated without spin–orbit coupling, which would split In 5p and Ta 5d.", "The remaining notes are on the crystal's structure and ground state.", "r²SCAN puts the magnetic metals Cr, Fe and Co too low in energy beside many of their compounds, so one that has been made can seem unstable, most of all where that element is among its competing phases.", "r²SCAN can give a metal moments that are too large, or that the real one lacks, and can choose the wrong order."], "structure": {"cell": {"a": 6.257}, "sites": [["Ta", "4a", 0, 0, 0], ["Co", "4c", 0.25, 0.25, 0.25], ["Ru", "4d", 0.75, 0.75, 0.75], ["In", "4b", 0.5, 0.5, 0.5]], "relaxed_in": "r²SCAN", "starting_structure": "a calculated one from the Open Quantum Materials Database"}, "values": {"filled_shells": {"Ta 5d": {"electrons_per_atom": 3.9, "centre_eV": -2.99, "lower_mark_eV": -5.6, "upper_mark_eV": -1.1}, "Co 3d": {"electrons_per_atom": 7.8, "centre_eV": -2.42, "lower_mark_eV": -4.0, "upper_mark_eV": -1.0}, "Ru 4d": {"electrons_per_atom": 7.4, "centre_eV": -2.67, "lower_mark_eV": -4.7, "upper_mark_eV": -1.1}, "In 5s": {"electrons_per_atom": 1.1, "centre_eV": -7.19, "lower_mark_eV": -8.8, "upper_mark_eV": -3.1}, "In 5p": {"electrons_per_atom": 2.5, "centre_eV": -3.73, "lower_mark_eV": -6.2, "upper_mark_eV": -1.1}}, "states_at_the_fermi_level_per_eV_per_atom": 0.37, "mean_states_per_eV_per_atom_in_ranges_from_the_fermi_level": {"−1.5 to 0 eV": 0.74, "−0.3 to 0 eV": 0.3, "0 to 0.3 eV": 0.44, "0 to 1.5 eV": 0.62}, "shares_at_the_fermi_level_percent": {"Ta 5d": 29, "Ru 4d": 27, "Co 3d": 23, "In 5p": 13, "In 5s": 1, "the rest": 7}, "states_at_the_fermi_level_per_eV_per_atom_of_its_element": {"Ta 5d": 0.43, "Co 3d": 0.35, "Ru 4d": 0.4, "In 5s": 0.012, "In 5p": 0.2}}, "ground_state": {"method": "r²SCAN", "program": "our DFT code", "energy_above_hull_meV_per_atom": 58, "magnetic_order": "antiferromagnetic"}, "notes_on_the_results": {"notes": ["Within 1.5 eV of the Fermi level the density of states, per eV and atom and averaged over about 0.1 eV, is highest (1.72) at +1.20 eV. Within 1.5 eV of the Fermi level it is lowest (0.012) at +0.75 eV."]}, "run_times": {"this_property": ["Our DFT code, r²SCAN single point with density of states (8 atoms, 384 k-points, 2,475-point k-mesh for the density of states, spin-polarised): 69 s on 16 vCPUs (AMD EPYC)."]}}